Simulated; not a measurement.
{"formula": "Rb2TeCl2F4", "space_group": "I4/mmm", "property": "relaxed structure and formation energy", "method": {"name": "r²SCAN+rVV10", "program": "dft"}, "notes": ["A learned potential took the relaxation's first steps, and DFT finished it. No distortion of lower symmetry was looked for, except any that an order of spins or orbitals brings, so the crystal may be unstable against one.", "The values with spin–orbit coupling rest on a further run, with no atom moved. All the others leave it out.", "The hull is built from a list of measured and predicted phases of these elements, in the same method. Most of those were relaxed by a learned potential and then loosely by DFT, which in a few left the potential's cell as it was.", "The formation energy is relative to bcc Rb, trigonal Te, Cl₂ molecules and F₂ molecules.", "Our list of phases has no other structure of this formula, so none was compared.", "The gap of a halide in r²SCAN+rVV10 is typically 25 to 35% too narrow, by our tests.", "With spin–orbit coupling a gap in r²SCAN+rVV10 is usually too narrow, so it needn't be nearer the real one than the gap without."], "structure": {"cell": {"a": 7.095, "c": 9.332}, "sites": [["Rb", "4d", 0, 0.5, 0.25], ["Te", "2a", 0, 0, 0], ["Cl", "4e", 0, 0, 0.2793], ["F", "8i", 0.2897, 0, 0]], "relaxed_in": "r²SCAN+rVV10", "before_relaxation": {"source": "a calculated one, made by putting other elements into a structure from the Materials Project or the Crystallography Open Database and relaxing it with the learned potential PET-OMat", "space_group": "I4/mmm", "cell": {"a": 7.368, "c": 9.46}, "sites": [["Rb", "4d", 0, 0.5, 0.25], ["Te", "2a", 0, 0, 0], ["Cl", "4e", 0, 0, 0.2754], ["F", "8i", 0.2831, 0, 0]]}}, "values": {"formation_energy_eV_per_atom": -2.256, "energy_above_hull_meV_per_atom": 88, "cohesive_energy_eV_per_atom": 3.4, "band_gap_eV": 3.24, "gap_is_direct": true, "least_direct_gap_eV": 3.24, "density_g_per_cm3": 3.15, "volume_Å3_per_atom": 26.1, "magnetic_order": "none", "formation_energy_with_spin_orbit_eV_per_atom": -2.248, "band_gap_with_spin_orbit_eV": 3.13, "least_direct_gap_with_spin_orbit_eV": 3.13, "dimensions_of_bonding": 3, "is_polar": false, "nearest_neighbours_Å": {"Te–F": 2.06, "Te–Cl": 2.61, "Rb–F": 2.77}, "neighbours": {"Rb": "4 F at 2.77 Å and 4 Cl at 3.56 Å", "Te": "4 F at 2.06 Å and 2 Cl at 2.61 Å [TeF₄Cl₂ octahedron]", "Cl": "1 Te at 2.61 Å and 4 Rb at 3.56 Å", "F": "1 Te at 2.06 Å and 2 Rb at 2.77 Å"}, "lowest_mixture_of_other_formulas": [{"formula": "RbTeF5", "space_group": "Pnma", "share_of_atoms": 0.622, "formation_energy_eV_per_atom": -2.615, "structure_is_from": "the Materials Project"}, {"formula": "Rb2TeCl6", "space_group": "Fm-3m", "share_of_atoms": 0.2, "formation_energy_eV_per_atom": -1.558, "structure_is_from": "the Materials Project"}, {"formula": "RbCl", "space_group": "Pm-3m", "share_of_atoms": 0.178, "formation_energy_eV_per_atom": -2.282, "structure_is_from": "the Materials Project"}], "energy_above_that_mixture_meV_per_atom": 88}, "notes_on_the_results": {"notes": ["The RbCl in the mixture lies 5 meV per atom below its usual form, which is in space group Fm-3m (COD 9009736).", "No moments survive from a start with parallel spins.", "The band gap is direct, at the zone-boundary point k = (0.5, 0.5, 0.5). Here k is in the reciprocal axes of the conventional cell."], "on_the_method": {"known_error": "On compounds with a large volume per atom in our tests, it missed measured formation enthalpies by 0.06 eV per atom and volumes by 1.7% on average. Its competing phases and elements may have used any of our builds. Put on one zero, their energies agreed within 0.13 meV per atom in nine of ten, but about one magnetic run in fifty ended in another state."}}, "run_times": {"relaxation_and_ground_state": ["The learned potential PET-MAD, first guess at the structure, which DFT may not use (9 atoms): 13 s on 4 vCPUs (AMD EPYC).", "r²SCAN+rVV10 single point, 3 runs (9 atoms): from 6 s (3×3×3 k-mesh) to 17 s (75 k-points, spin-polarised) on 4 vCPUs (Intel Xeon), summing to 35 s.", "r²SCAN+rVV10 relaxation (9 atoms, 75 k-points, 5 steps): 15 s on 4 vCPUs (Intel Xeon).", "r²SCAN+rVV10 single point with band energies, 3 runs (9 atoms, 75 k-points): from 10 s (bands at 35 k-points) to 12 s (bands at 19 k-points) on 4 vCPUs (Intel Xeon), summing to 32 s.", "r²SCAN+rVV10+SOC single point with band energies, 2 runs (9 atoms, 3×3×3 k-mesh): 7 s (bands at 8 k-points) and 7 s (with a search for the band edges over many further k-points) on 16 vCPUs (Intel Xeon).", "Together these used 10 vCPU-minutes."]}}